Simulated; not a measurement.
{"formula": "Pd2InBi", "space_group": "P4/mmm", "property": "band gap", "method": {"name": "HSE06, without phonons or spin–orbit coupling, but for the values that name the coupling", "program": "dft", "known_error": "In our tests HSE06 closed several narrow gaps, of up to 0.3 eV, and an optical one of 0.75 eV. A zero can also be false where the real crystal has a lower symmetry."}, "values": {"band_gap_eV": 0.0, "band_gap_with_spin_orbit_eV": 0.0}, "structure": {"cell": {"a": 3.347, "c": 6.972}, "sites": [["Pd", "2g", 0, 0, 0.2137], ["In", "1c", 0.5, 0.5, 0], ["Bi", "1d", 0.5, 0.5, 0.5]], "relaxed_in": "r²SCAN", "starting_structure": "a calculated one from the Alexandria database"}, "ground_state": {"method": "r²SCAN", "program": "dft", "energy_above_hull_meV_per_atom": 91, "band_gap_eV": 0.0, "band_gap_with_spin_orbit_eV": 0.0, "magnetic_order": "none"}, "notes_on_the_results": {"notes": ["When HSE06 is made self-consistent with spin–orbit coupling, there is still no gap."]}, "run_times": {"this_property": ["HSE06 single point with band energies (4 atoms, 216 k-points, bands at 7 k-points): 20 s on 16 vCPUs (Intel Xeon).", "r²SCAN+SOC single point with band energies (4 atoms, 384 k-points, with a search for the band edges over many further k-points): 11 s on 16 vCPUs (Intel Xeon).", "HSE06+SOC single point with band energies (4 atoms, 216 k-points, bands at 2 k-points): 2.0 min on 16 vCPUs (Intel Xeon).", "Together these used 41 vCPU-minutes."]}}